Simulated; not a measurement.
{"formula": "NiIrPt2", "space_group": "Cmmm", "property": "relaxed structure and formation energy", "method": {"name": "r²SCAN", "program": "dft", "known_error": "On magnetic metals in our tests, it missed measured formation enthalpies by 0.08 eV per atom and volumes by 2% on average. Its competing phases and elements may have used any of our builds. Put on one zero, their energies agreed within 0.13 meV per atom in nine of ten, but about one magnetic run in fifty ended in another state."}, "notes": ["A learned potential took the relaxation's first steps, and DFT finished it. No distortion of lower symmetry was looked for, except any that an order of spins or orbitals brings, so the crystal may be unstable against one.", "The values with spin–orbit coupling rest on a further run, with no atom moved and the spins started along c. All the others leave it out.", "The hull is built from a list of measured and predicted phases of these elements, in the same method. Most of those were relaxed by a learned potential and then loosely by DFT, which in a few left the potential's cell as it was.", "In our tests the cohesive energies of 22 transition metals missed by 0.4 eV per atom on average, and a compound carries its elements' errors in proportion.", "The states at the Fermi level are averaged over about 0.1 eV.", "The formation energy is relative to ferromagnetic fcc Ni, fcc Ir and fcc Pt.", "r²SCAN can give a metal moments that are too large, or that the real one lacks, and can choose the wrong order."], "structure": {"cell": {"a": 5.4, "b": 7.689, "c": 2.714}, "sites": [["Ni", "2a", 0, 0, 0], ["Ir", "2b", 0.5, 0, 0], ["Pt", "4f", 0.25, 0.25, 0.5]], "relaxed_in": "r²SCAN", "before_relaxation": {"source": "a calculated one from the Alexandria database", "space_group": "Cmmm", "cell": {"a": 5.444, "b": 7.73, "c": 2.74}, "sites": [["Ni", "2a", 0, 0, 0], ["Ir", "2b", 0.5, 0, 0], ["Pt", "4f", 0.25, 0.25, 0.5]]}}, "values": {"formation_energy_eV_per_atom": -0.048, "energy_above_hull_meV_per_atom": 46, "cohesive_energy_eV_per_atom": 5.83, "band_gap_eV": 0.0, "states_at_fermi_level_per_eV_per_atom": 0.75, "unenhanced_sommerfeld_coefficient_mJ_per_K2_per_mol_of_atoms": 1.76, "density_g_per_cm3": 18.89, "volume_Å3_per_atom": 14.09, "magnetic_order": "ferromagnetic", "kind_of_order_is_decided_in_this_method": true, "net_moment_μB_per_formula_unit": 1.55, "formation_energy_with_spin_orbit_eV_per_atom": -0.045, "band_gap_with_spin_orbit_eV": 0.0, "states_at_fermi_level_with_spin_orbit_per_eV_per_atom": 0.78, "dimensions_of_bonding": 3, "is_polar": false, "nearest_neighbours_Å": {"Ni–Ir": 2.7, "Pt–Pt": 2.7}, "neighbours": {"Ni": "2 Ir at 2.70 Å, 8 Pt at 2.71 Å and 2 Ni at 2.71 Å [cuboctahedron]", "Ir": "2 Ni at 2.70 Å, 8 Pt at 2.71 Å and 2 Ir at 2.71 Å [cuboctahedron]", "Pt": "4 Pt (2 at 2.70 and 2 at 2.71 Å), 4 Ni at 2.71 Å and 4 Ir at 2.71 Å [cuboctahedron]"}, "lowest_mixture_of_other_formulas": [{"formula": "NiPt2", "space_group": "I4/mmm", "share_of_atoms": 0.75, "formation_energy_eV_per_atom": -0.125, "structure_is_from": "Alexandria"}, {"formula": "Ir", "share_of_atoms": 0.25}], "energy_above_that_mixture_meV_per_atom": 46}, "notes_on_the_results": {"notes": ["Another structure of this formula, one built by analogy with a form of CoNiPt₂, in space group P4/mmm, lies 67 meV per atom above the crystal."]}, "run_times": {"relaxation_and_ground_state": ["The learned potential PET-OMat, first guess at the structure, which DFT may not use (4 atoms): 10 s on 4 vCPUs (AMD EPYC).", "r²SCAN single point, 12 runs: from 6 s (4 atoms, 600 k-points, light settings) to 43 s (8 atoms, 330 k-points, spin-polarised, light settings) on 4 vCPUs (Intel Xeon), summing to 4.0 min.", "r²SCAN single point, 5 runs (spin-polarised): from 23 s (16 atoms, 180 k-points, light settings) to 41 s (16 atoms, 160 k-points, light settings) on 16 vCPUs (Intel Xeon), summing to 2.5 min.", "r²SCAN relaxation, 4 runs (spin-polarised): from 15 s (4 atoms, 704 k-points, 4 steps) to 55 s (8 atoms, 792 k-points, 4 steps) on 16 vCPUs (Intel Xeon), summing to 2.0 min.", "r²SCAN single point with band energies (4 atoms, 3,672 k-points, bands at 553 k-points, spin-polarised): 31 s on 16 vCPUs (Intel Xeon).", "r²SCAN single point with density of states (4 atoms, 2,592 k-points, spin-polarised): 30 s on 16 vCPUs (Intel Xeon).", "r²SCAN+SOC single point with density of states (4 atoms, 2,592 k-points): 76 s on 16 vCPUs (Intel Xeon).", "Together these used 2.1 vCPU-hours."]}}